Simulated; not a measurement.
{"formula": "VPt7", "space_group": "I4/mmm", "property": "Bader charges", "method": {"name": "r²SCAN, with Bader's analysis of the density", "program": "our DFT code", "known_error": "In our tests on over 100 crystals, our DFT code's and VASP's mean charges of an element differed by 0.01 e in the median, and by about 0.3 e at most, in perchlorates, where our DFT code's match a calculation with all the electrons."}, "notes": ["Sites are numbered by element in the order of the structure's list, and are given only where an element's atoms differ by 0.05 e or more.", "A Bader charge is not an oxidation state: in a salt it's usually smaller, and in an alloy it also counts how the atoms share the space.", "Our own script averages the atoms' charges, and gives any maximum of the density on a bond between two like atoms of a non-metal or metalloid to those atoms.", "Electrons between the atoms, as in an electride, count as an atom's unless the density has a maximum there.", "The values leave out spin–orbit coupling.", "The remaining notes are on the crystal's structure and ground state.", "r²SCAN can give a metal moments that are too large, or that the real one lacks, and can choose the wrong order."], "values": {"mean_charges_e": {"V": 1.44, "Pt": -0.21}, "charges_of_unlike_sites_e": {"Pt1": -0.34, "Pt2": -0.07, "Pt3": -0.24}, "mean_basin_volumes_Å3": {"V": 8.9, "Pt": 15.9}}, "structure": {"cell": {"a": 3.908, "c": 15.733}, "sites": [["V", "2a", 0, 0, 0], ["Pt", "2b", 0, 0, 0.5], ["Pt", "4e", 0, 0, 0.2539], ["Pt", "8g", 0, 0.5, 0.1199]], "relaxed_in": "r²SCAN", "starting_structure": "a calculated one from the Alexandria database"}, "ground_state": {"method": "r²SCAN", "program": "our DFT code", "energy_above_hull_meV_per_atom": 21, "magnetic_order": "ferromagnetic"}, "run_times": {"this_property": ["Our DFT code, r²SCAN single point with Bader charges (8 atoms, 800 k-points, spin-polarised): 51 s on 4 vCPUs (AMD EPYC)."]}}